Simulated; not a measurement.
{"formula": "CuTaS3", "space_group": "Pnma", "property": "electronic permittivity and Born charges", "method": {"name": "HSE06 perturbation theory, with the ions held, on the structure from r²SCAN", "program": "dft", "known_error": "In our tests of HSE06 on 19 crystals without moments, the electronic permittivity was typically 2% from the measured one, and at worst 35% too low."}, "notes": ["Those differ slightly, which adds to the error of any difference between the runs, and can by itself fail a check.", "The structure's stability wasn't tested in HSE06.", "The values leave out spin–orbit coupling.", "The remaining notes are on the crystal's structure and ground state.", "r²SCAN puts Cu's and Ag's filled d levels too high, so such a compound's gap is typically 0.6 to 1.1 eV too narrow, and can close."], "caution": "Some of these results are doubtful; see the notes after them.", "values": {"electronic_permittivity": null, "refractive_index": null, "principal_refractive_indices": null, "birefringence": null, "reflectance_below_the_gap": null, "electronic_polarisability_Å3_per_formula_unit": null, "electronic_permittivity_tensor": null, "born_charges_e": null}, "structure": {"cell": {"a": 9.555, "b": 3.509, "c": 11.871}, "sites": [["Cu", "4c", 0.2289, 0.25, 0.2138], ["Ta", "4c", 0.3937, 0.25, 0.8679], ["S", "4c", 0.2765, 0.25, 0.4011], ["S", "4c", 0.4196, 0.25, 0.0985], ["S", "4c", 0.4164, 0.25, 0.6765]], "relaxed_in": "r²SCAN", "starting_structure": "a measured one from the Crystallography Open Database"}, "ground_state": {"method": "r²SCAN", "program": "dft", "energy_above_hull_meV_per_atom": 0, "magnetic_order": "none"}, "notes_on_the_results": {"notes": ["The numbers that follow are only as calculated, and are too unsure to count as results. The response to a field didn't converge with the k-points of our usual mesh, and no finer one was run.", "Electronic permittivity ε∞, with the ions held: 6.88 along a, 10.23 along b and 6.52 along c, with a mean of 7.88. Well below the gap and above the vibrations, the mean gives a refractive index of 2.807, and the birefringence is 0.644.", "Born charges in e, as means over directions: Cu +0.12 (principal values −0.26, +0.07 and +0.54), Ta +4.77 (principal values +2.26, +3.86 and +8.19), S1 −1.74 (principal values −3.83, −1.03 and −0.36), S2 −2.18 (principal values −3.50, −1.83 and −1.22), S3 −0.96 (principal values −1.88, −0.61 and −0.41).", "Where the gap without exact exchange is narrow or closed, as it is here, HSE06's electronic permittivity can be far off."]}, "run_times": {"this_property": ["HSE06 single point (20 atoms, 20 k-points): 24 s on 16 vCPUs (AMD EPYC).", "HSE06 DFPT permittivity and Born charges with their ground state (20 atoms, 20 k-points): 29 min on 32 vCPUs (AMD EPYC).", "r²SCAN DFPT permittivity and Born charges with their ground state (20 atoms, 20 k-points): 2.1 min on 16 vCPUs (AMD EPYC).", "r²SCAN DFPT permittivity and Born charges with their ground state (20 atoms, 96 k-points, 480-point k-mesh for the density and further k-points of its own for the field's response): 5.1 min on 16 vCPUs (AMD EPYC).", "Together these used 18 vCPU-hours."]}}